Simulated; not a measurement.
{"material": "amorphous Si₅₀Mg₄₀Li₁₀ oxide", "nominal_atomic_percent": {"Li": 4.08, "Mg": 16.33, "O": 59.18, "Si": 20.41}, "how_its_cells_were_made": "The learned potential PET-MAD-S 1.6 cooled 6 melts of about 98 atoms (starting temperature 3900 to 4200 K) at 110 to 120 K/ps, with its pressure corrected to DFT's, to 45% of their starting temperature, and then to 300 K in a few ps. VASP, in r²SCAN+rVV10 without spin, then relaxed each glass's atoms and volume at 0 K. Springs kept the hot anions from pairing. So fast a quench leaves more disorder than a real glass has, and the composition may really crystallise or unmix.", "cell": "Number 1 of 6. One cell's values scatter about the glass's.", "atoms_in_the_cell": {"Li": 4, "Mg": 16, "O": 58, "Si": 20}, "structure": {"method": "A learned potential's quench, last relaxed in r²SCAN+rVV10 by our DFT code.", "cubic_cell_side_angstrom": 10.679, "positions_angstrom": {"Li": [[5.9, 10.21, 5.6], [7.47, 10.05, 7.93], [4.64, 9.05, 2.28], [6.42, 5.61, 9.85]], "Mg": [[5.53, 4.32, 1.73], [3.87, 4.25, 6.71], [2.02, 8.33, 2.55], [3.09, 7.68, 5.24], [8.4, 1.88, 2.4], [7.24, 2.98, 10.43], [3.49, 10.11, 10.57], [7.28, 10.32, 0.52], [9.57, 4.59, 9.09], [1.14, 0.69, 6.44], [0.63, 5.78, 1.04], [0.35, 3.86, 3.16], [0.95, 5.56, 6.45], [3.77, 10.07, 7.45], [9.08, 0.39, 5.58], [4.51, 2.74, 9.67]], "O": [[0.49, 4.25, 5.02], [8.26, 8.4, 3.7], [0.33, 9.48, 10.34], [4.6, 8.63, 6.16], [4.44, 4.8, 3.49], [9.87, 4.88, 1.93], [5.5, 0.31, 7.24], [0.47, 1.96, 9.67], [7.95, 1.44, 4.34], [7.27, 2.09, 6.81], [9.41, 7.48, 5.8], [5.6, 4.06, 10.53], [7.78, 9.59, 6.01], [3.25, 8.32, 0.93], [10.31, 1.95, 6.19], [8.59, 3.78, 5.28], [2.58, 3.58, 10.06], [1.51, 10.36, 8.12], [4.7, 2.57, 2.63], [6.06, 3.3, 4.76], [4.82, 0.48, 4.0], [4.11, 5.94, 1.49], [0.49, 7.64, 1.55], [7.53, 3.75, 1.8], [1.73, 1.67, 1.19], [0.53, 10.1, 2.15], [0.57, 5.23, 9.86], [4.88, 2.96, 7.74], [2.61, 6.75, 3.59], [4.26, 0.1, 1.49], [6.75, 7.18, 5.48], [2.07, 0.96, 3.62], [8.27, 5.22, 10.43], [2.92, 6.24, 9.89], [10.67, 9.86, 5.71], [10.35, 8.47, 7.97], [3.16, 1.19, 9.76], [6.04, 7.34, 7.97], [6.41, 8.85, 1.82], [3.42, 3.1, 5.18], [8.86, 8.89, 1.23], [7.69, 6.46, 1.98], [5.39, 7.18, 10.38], [8.88, 1.07, 0.43], [6.28, 1.61, 9.37], [2.93, 0.23, 5.91], [2.28, 4.84, 7.74], [1.9, 4.68, 2.2], [8.79, 2.82, 9.23], [4.27, 9.11, 9.09], [10.14, 4.53, 7.27], [3.1, 9.22, 3.84], [6.92, 9.28, 9.57], [1.32, 7.48, 6.12], [4.37, 6.1, 6.17], [10.41, 1.96, 2.85], [9.56, 0.21, 8.67], [6.68, 1.02, 1.88]], "Si": [[10.05, 3.55, 5.99], [7.73, 8.08, 2.21], [10.66, 8.37, 6.35], [3.15, 5.51, 2.77], [4.57, 3.29, 4.14], [5.69, 8.34, 9.23], [7.43, 2.65, 5.28], [5.96, 1.74, 7.77], [5.18, 0.99, 2.43], [0.16, 9.8, 8.75], [8.02, 8.16, 5.29], [10.48, 9.02, 1.11], [2.06, 4.98, 9.32], [5.43, 7.27, 6.45], [0.96, 1.01, 2.45], [1.94, 2.06, 10.32], [9.56, 1.52, 9.7], [8.39, 5.1, 1.37], [3.88, 6.99, 0.27], [3.23, 0.06, 4.36]]}}, "density": {"method": "The volume that VASP's r²SCAN+rVV10 gave after the learned potential's quench.", "known_error": "It was 4% from the measured density (root mean square) in 45 oxide glasses and dense films.", "g_per_cm3": 2.6}, "thermal_conductivity": {"method": "Calculated by the harmonic theory of Allen and Feldman, in r²SCAN+rVV10 without spin, by our plane-wave PAW DFT code. That relaxed the cell's atoms again at its volume, to 0.003 eV/Å, and found its force constants by perturbation theory, at 500 eV and Γ. They were interpolated to 4×4×4 wavevectors, with the long-ranged forces of the Born charges. A mode's diffusivity sums its couplings to the others by the heat flux, and we gave that sum's delta function a Gaussian's standard deviation of 1.4 meV, which is four spacings of the lower half of the modes. The modes have Bose–Einstein statistics, and the structure is frozen at every temperature. Anharmonicity, the long free paths of sound waves, any electrons' heat and a film's interfaces are left out.", "known_error": "It usually reads low, and it failed its check on films. For about 55 bulk oxide glasses at room temperature, it gave a median 0.8 of the measured value, and 0.65 to 1.1 for eight in ten. About a quarter of those were measured as diffusivities, which we multiplied by our own heat capacities. For 19 oxide and nitride films the median was 0.8 too, but that range was 0.5 to 1.6, and it predicted the changes between one laboratory's films no better than assuming none. In–Zn and In–Ga–Zn oxides read 0.45 to 0.75, and no oxide of Hf or Zr could be checked. Other temperatures are nearly unchecked, and the cold values can be much lower still, as Si₃N₄'s was at 100 K.", "at_300_k_w_per_m_k": 1.1, "along_x_y_and_z_at_300_k_w_per_m_k": [1.12, 1.05, 1.13], "by_temperature_w_per_m_k": {"100 K": 0.517, "150 K": 0.747, "200 K": 0.907, "250 K": 1.02, "300 K": 1.1, "400 K": 1.2, "500 K": 1.26, "600 K": 1.3}}, "dielectric_response": {"method": "Perturbation theory in r²SCAN+rVV10 by our DFT code, on a shifted 2×2×2 mesh, with the ions' part from the harmonic modes at Γ. One soft mode can dominate that part in a cell.", "known_error": "These weren't themselves checked against measurements. In 356 oxide cells both constants were a median 2% above those of a method in VASP, whose static constant erred by about 25% against measured oxides. That one was 1.6 to 1.8 times too high for five of nine films with much La or Zr, and only 0.4 to 0.6 of the four highest measured constants, those of Nb₂O₅, SrTa₂O₆, LaLuO₃ and a bismuth borate.", "electronic_dielectric_constant": 2.46, "static_dielectric_constant": 6.61, "mean_born_charges_e": {"Li": 1.04, "Mg": 1.98, "O": -1.68, "Si": 3.06}}, "run_times": ["r²SCAN+rVV10 relaxation, perturbation theory with a field and Allen–Feldman sums in our DFT code (98 atoms): 460 s on 16 vCPUs (AMD EPYC)."]}